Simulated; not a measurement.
{"formula": "Ca2Ti3O8", "space_group": "C2/m", "property": "spin–orbit splittings at the band edges", "method": {"name": "r²SCAN with spin–orbit coupling", "program": "dft", "known_error": "In our tests on 11 semiconductors with no atom heavier than tellurium, r²SCAN's split-off energies were typically 5% under the measured ones (in Carrier and Wei, arXiv:cond-mat/0403409), while its gaps are usually too narrow, and its spin splittings have had only one test against measurement (Sakano et al., arXiv:1205.3005)."}, "notes": ["The bands, and so the gap, were made self-consistent with spin–orbit coupling, with no atom moved.", "The crystal has an inversion, which with time reversal keeps every level twofold, so no band's spins are split.", "Coordinates of k are in the reciprocal axes of the conventional cell.", "The remaining notes are on the crystal's structure and ground state.", "In a wide-gap oxide of Ti, V, Nb, Ta, Mo or W, the gap in r²SCAN is typically 0 to 15% below the measured edge of absorption, by our tests."], "structure": {"cell": {"a": 11.133, "b": 6.07, "c": 5.05, "beta": 110.51}, "sites": [["Ca", "4i", 0.2747, 0, 0.8383], ["Ti", "2a", 0, 0, 0], ["Ti", "4h", 0, 0.2662, 0.5], ["O", "4i", 0.0995, 0, 0.4054], ["O", "4i", 0.3965, 0, 0.548], ["O", "8j", 0.1037, 0.2201, 0.8932]], "relaxed_in": "r²SCAN", "starting_structure": "a calculated one from the Materials Project"}, "values": {"r²SCAN_gap_without_the_coupling_eV": 3.24, "r²SCAN_gap_with_the_coupling_eV": 3.24, "valence_top_at": "near k = (0, 0.54, 0)", "conduction_bottom_at": "zone-boundary point k = (0, 0, 0.5)", "valence_spin_splitting_meV": 0, "valence_spin_splitting_coefficient_α_eV_Å": 0, "conduction_spin_splitting_meV": 0, "conduction_spin_splitting_coefficient_α_eV_Å": 0}, "ground_state": {"method": "r²SCAN", "program": "dft", "energy_above_hull_meV_per_atom": 9, "magnetic_order": "none"}, "notes_on_the_results": {"notes": ["Without the coupling, neither edge is a threefold level that lies clear of the other bands, so no split-off energy is given."]}, "run_times": {"this_property": ["r²SCAN+SOC single point with band energies (13 atoms, 60 k-points, with a search for the band edges): 3.0 min on 16 vCPUs (AMD EPYC)."]}}